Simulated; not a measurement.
{"formula": "Ag2Zn3Ga2", "space_group": "C2/m", "property": "relaxed structure and formation energy", "method": {"name": "r²SCAN", "program": "dft", "known_error": "On alloys and other crystals with few anions or none in our tests, it missed measured formation enthalpies by 0.05 eV per atom and volumes by 1.5% on average. Its competing phases and elements may have used any of our builds. Put on one zero, their energies agreed within 0.13 meV per atom in nine of ten, but about one magnetic run in fifty ended in another state."}, "notes": ["The hull is built from a list of measured and predicted phases of these elements, in the same method. Most of those were relaxed by a learned potential and then loosely by DFT, which in a few left the potential's cell as it was.", "In our tests the cohesive energies of 22 transition metals missed by 0.4 eV per atom on average, and a compound carries its elements' errors in proportion.", "The states at the Fermi level are averaged over about 0.1 eV.", "A label such as Zn1 counts that element's sites, in the structure's order.", "The formation energy is relative to fcc Ag, hcp Zn and α-Ga.", "Our list of phases has no other structure of this formula, so none was compared."], "values": {"formation_energy_eV_per_atom": 0.052, "energy_above_hull_meV_per_atom": 88, "cohesive_energy_eV_per_atom": 2.21, "band_gap_eV": 0.0, "states_at_fermi_level_per_eV_per_atom": 0.29, "unenhanced_sommerfeld_coefficient_mJ_per_K2_per_mol_of_atoms": 0.69, "density_g_per_cm3": 8.13, "volume_Å3_per_atom": 16.09, "magnetic_order": "none", "dimensions_of_bonding": 3, "is_polar": false, "nearest_neighbours_Å": {"Zn–Zn": 2.65, "Ag–Ga": 2.68}, "neighbours": {"Ag": "5 Ga (1 at 2.68, 2 at 2.79 and 2 at 2.94 Å), 6 Zn at 2.70 to 2.93 Å and 1 Ag at 3.24 Å [cuboctahedron]", "Zn1": "6 Zn (2 at 2.65 and 4 at 2.77 Å), 4 Ag at 2.78 Å and 2 Ga at 3.00 Å [cuboctahedron]", "Zn2": "5 Zn (1 at 2.65, 2 at 2.68 and 2 at 2.77 Å), 4 Ag (1 at 2.70, 2 at 2.83 and 1 at 2.93 Å) and 3 Ga (2 at 2.83 and 1 at 3.32 Å) [cuboctahedron]", "Ga": "5 Ag (1 at 2.68, 2 at 2.79 and 2 at 2.94 Å), 3 Ga (1 at 2.74 and 2 at 2.91 Å) and 4 Zn (2 at 2.83, 1 at 3.00 and 1 at 3.32 Å) [cuboctahedron]"}, "lowest_mixture_of_other_formulas": [{"formula": "Ag6Zn7", "space_group": "R-3m", "share_of_atoms": 0.371, "formation_energy_eV_per_atom": -0.052, "structure_is_from": "Alexandria"}, {"formula": "AgZn2", "space_group": "Fd-3m", "share_of_atoms": 0.343, "formation_energy_eV_per_atom": -0.048, "structure_is_by_analogy": true}, {"formula": "Ga", "share_of_atoms": 0.286}], "energy_above_that_mixture_meV_per_atom": 88}, "structure": {"cell": {"a": 8.593, "b": 3.864, "c": 6.792, "beta": 92.69}, "sites": [["Ag", "4i", 0.4273, 0, 0.2757], ["Zn", "2a", 0, 0, 0], ["Zn", "4i", 0.2873, 0, 0.8733], ["Ga", "4i", 0.1405, 0, 0.4128]], "relaxed_in": "r²SCAN", "before_relaxation": {"source": "a calculated one from the Alexandria database", "space_group": "C2/m", "cell": {"a": 8.774, "b": 3.922, "c": 6.85, "beta": 92.99}, "sites": [["Ag", "4i", 0.4296, 0, 0.2778], ["Zn", "2a", 0, 0, 0], ["Zn", "4i", 0.2861, 0, 0.8726], ["Ga", "4i", 0.1428, 0, 0.4122]]}}, "notes_on_the_results": {"notes": ["DFT reaches this structure both by itself and after a learned potential has taken the relaxation's first steps. No distortion of lower symmetry was looked for, except any that an order of spins or orbitals brings, so the crystal may be unstable against one.", "No lower state came from starting with parallel spins."]}, "run_times": {"relaxation_and_ground_state": ["The learned potential PET-MAD, first guess at the structure, which DFT may not use (7 atoms): 18 s on 4 vCPUs (AMD EPYC).", "r²SCAN single point, 8 runs (7 atoms): from 12 s (288 k-points, light settings) to 22 s (288 k-points, spin-polarised, light settings) on 4 vCPUs (Intel Xeon), summing to 2.2 min.", "r²SCAN single point, 2 runs (7 atoms): 6 s (810 k-points) and 12 s (800 k-points) on 16 vCPUs.", "r²SCAN relaxation, 4 runs (7 atoms): from 11 s (360 k-points, 5 steps) to 23 s (810 k-points, 11 steps) on 16 vCPUs, summing to 63 s.", "r²SCAN relaxation (7 atoms, 120 k-points, 6 steps): 22 s on 4 vCPUs (Intel Xeon).", "r²SCAN single point with band energies (7 atoms, 400 k-points, bands at 533 k-points): 6 s on 16 vCPUs (AMD EPYC).", "Together these used 35 vCPU-minutes."]}}